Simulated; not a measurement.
{"formula": "CsKNbSe2S", "space_group": "C2/m", "property": "orbital make-up of the electronic states", "method": {"name": "r²SCAN+rVV10, with Löwdin's projections of the states", "program": "our DFT code", "known_error": "In our tests on 61 crystals, our DFT code and VASP agreed within 0.05 eV on a centre and 1 point on a share nine times in ten, but another choice of orbitals often changes a share by 10 to 60% of itself, and typically moves a centre by 0.1 eV, or by 0.3 for an early metal's d and 0.7 for a metal's p."}, "notes": ["Our DFT code projects the states on free atoms' orbitals, made orthogonal by Löwdin's method, and our own script averages over energy, so counts and shares are approximate.", "A shell's centre is the mean energy of the middle 80% of its filled states, over all its element's atoms, and its marks are the means around their 10% and 90% points. Its count includes its share of the bonds, so a formally empty shell has one too.", "Energies are from the valence-band top, and states are counted down to −17 eV. A shell may have gaps between its marks, so its centre is a mean and needn't be a level. Weight in a distant band can pull a mark far out, and the centre too.", "The shares of the highest filled and the lowest empty state are means over any states that are degenerate with them. Those within 0.3 eV can differ, since a flatter band nearby can outweigh that state.", "The rest of the states lies in shells that aren't named, such as most elements' outer s, or in no orbital, as between the atoms. Most metals' empty p shells aren't projected on, so their neighbours' counts and shares take in part of that weight.", "The empty d shell of Cs isn't projected on, so the other atoms' shares take in part of that weight.", "These states are calculated without spin–orbit coupling, which would split Cs 5p and Se 4p."], "caution": "The crystal's structure or ground state is in some doubt; see the notes after the results.", "values": {"filled_shells": {"Cs 5p": {"electrons_per_atom": 6.0, "centre_eV": -8.75, "lower_mark_eV": -8.9, "upper_mark_eV": -8.6}, "K 3p": {"electrons_per_atom": 6.0, "centre_eV": -14.21, "lower_mark_eV": -14.3, "upper_mark_eV": -14.1}, "Nb 4d": {"electrons_per_atom": 4.0, "centre_eV": null, "lower_mark_eV": null, "upper_mark_eV": -0.2}, "Se 4p": {"electrons_per_atom": 4.8, "centre_eV": -2.32, "lower_mark_eV": -3.3, "upper_mark_eV": -1.5}, "S 3p": {"electrons_per_atom": 4.6, "centre_eV": -3.54, "lower_mark_eV": -4.5, "upper_mark_eV": -2.0}}, "shares_within_0.3_eV_of_the_valence_band_top_percent": {"Nb 4d": 73, "Se 4p": 10, "S 3p": 7, "the rest": 9}, "shares_within_0.3_eV_of_the_conduction_band_bottom_percent": {"Nb 4d": 69, "Se 4p": 23, "the rest": 8}, "shares_of_the_highest_filled_state_percent": {"Nb 4d": 73, "Se 4p": 9, "S 3p": 9, "the rest": 9}, "shares_of_the_lowest_empty_state_percent": {"Nb 4d": 69, "Se 4p": 21, "the rest": 10}}, "structure": {"cell": {"a": 14.17, "b": 7.22, "c": 10.293, "beta": 129.25}, "sites": [["Cs", "4i", 0.2121, 0, 0.8268], ["K", "4i", 0.4181, 0, 0.6531], ["Nb", "4i", 0.1124, 0, 0.1733], ["Se", "4i", 0.1139, 0, 0.4075], ["Se", "4i", 0.3134, 0, 0.2539], ["S", "4g", 0, 0.2595, 0]], "relaxed_in": "r²SCAN+rVV10", "starting_structure": "a calculated one from the Open Quantum Materials Database"}, "ground_state": {"method": "r²SCAN+rVV10", "program": "our DFT code", "energy_above_hull_meV_per_atom": 44, "magnetic_order": "none"}, "notes_on_the_results": {"notes": ["Part of Nb 4d lies far down, among the s bands, which pull its lower mark down to −7.7 eV, and can pull its centre too, which comes out at −2.92 eV, so neither is given as a value.", "The highest energy at which Cs 5p holds most of the states is −8.60 eV, and the next band begins 3.95 eV above that. The highest energy at which K 3p holds most of the states is −14.15 eV, and the next band begins 0.70 eV above that.", "The remaining notes are on the crystal's structure and ground state.", "The crystal's relaxation began in space group P-1 with 12 atoms in the primitive cell, and ended within 0.03 Å of the higher symmetry of space group C2/m.", "At its size, the gap in r²SCAN+rVV10 is typically 20 to 40% too narrow, by our tests, and can be under half the real one."]}, "run_times": {"this_property": ["Our DFT code, r²SCAN+rVV10 single point with density of states (12 atoms, 80 k-points, 560-point k-mesh for the density of states): 82 s on 16 vCPUs (Intel Xeon)."]}}